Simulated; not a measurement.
{"material": "amorphous Ga₄₁Sn₃₈Zn₂₁ oxide", "nominal_atomic_percent": {"Ga": 15.86, "O": 61.32, "Sn": 14.7, "Zn": 8.12}, "how_its_cells_were_made": "The learned potential PET-MAD-S 1.6 cooled 6 melts of about 101 atoms (starting temperature 3400 to 3800 K) at 76 to 83 K/ps, with its pressure corrected to DFT's, to 45% of their starting temperature, and then to 300 K in a few ps. VASP, in r²SCAN+rVV10 without spin, then relaxed each glass's atoms and volume at 0 K. Springs kept the hot anions from pairing. So fast a quench leaves more disorder than a real glass has, and the composition may really crystallise or unmix.", "cells": 6, "density": {"method": "The volume that VASP's r²SCAN+rVV10 gave after the learned potential's quench.", "known_error": "It was 4% from the measured density (root mean square) in 45 oxide glasses and dense films.", "g_per_cm3": 5.95}, "thermal_conductivity": {"method": "Calculated by the harmonic theory of Allen and Feldman, in r²SCAN+rVV10 without spin, by our plane-wave PAW DFT code. That relaxed each cell's atoms again at its volume, to 0.003 eV/Å, and found its force constants by perturbation theory, at 500 eV and Γ. They were interpolated to 4×4×4 wavevectors, with the long-ranged forces of the Born charges. A mode's diffusivity sums its couplings to the others by the heat flux, and we gave that sum's delta function a Gaussian's standard deviation of 1 to 1.1 meV, which is four spacings of the lower half of the modes. The modes have Bose–Einstein statistics, and the structure is frozen at every temperature. Anharmonicity, the long free paths of sound waves, any electrons' heat and a film's interfaces are left out.", "known_error": "It usually reads low, and it failed its check on films. For about 55 bulk oxide glasses at room temperature, it gave a median 0.8 of the measured value, and 0.65 to 1.1 for eight in ten. About a quarter of those were measured as diffusivities, which we multiplied by our own heat capacities. For 19 oxide and nitride films the median was 0.8 too, but that range was 0.5 to 1.6, and it predicted the changes between one laboratory's films no better than assuming none. In–Zn and In–Ga–Zn oxides read 0.45 to 0.75, and no oxide of Hf or Zr could be checked. Other temperatures are nearly unchecked, and the cold values can be much lower still, as Si₃N₄'s was at 100 K.", "numerical_tests": "In tests on three to fourteen oxide cells each, other k-points, a higher cutoff or HSE06 moved the value at 300 K by under 2%. Twice the atoms moved Al₂O₃'s by 2%, and SiO₂'s by −1 ± 8%. VASP's force constants, with our own sum, agreed within 3% in two cells.", "at_300_k_w_per_m_k": 0.825, "its_standard_error_over_the_cells": 0.02, "by_cell_at_300_k_w_per_m_k": {"1": 0.849, "2": 0.755, "3": 0.834, "4": 0.889, "5": 0.845, "6": 0.778}, "thermal_diffusivity_at_300_k_mm2_per_s": 0.321, "by_temperature_w_per_m_k": {"100 K": 0.454, "150 K": 0.602, "200 K": 0.704, "250 K": 0.775, "300 K": 0.825, "400 K": 0.886, "500 K": 0.92, "600 K": 0.94}}, "minimum_thermal_conductivity": {"method": "Cahill and Pohl's formula, for comparison, with the speeds of sound from Voigt's averages of VASP's r²SCAN+rVV10 elastic constants. For those a learned potential proposed how the ions follow a strain.", "known_error": "For about 75 oxides and nitrides, the value at 300 K was a median 1.0 times the measured one, and 0.7 to 1.6 for eight in ten. Such cells' Young's moduli average about a fifth under the measured ones, so the speeds are probably a tenth low.", "longitudinal_and_transverse_speeds_km_per_s": [5.35, 2.77], "at_300_k_w_per_m_k": 1.0, "at_high_temperature_w_per_m_k": 1.1}, "thermodynamics": {"method": "Our harmonic sums over the same r²SCAN+rVV10 modes of our DFT code, at constant volume.", "known_error": "They weren't checked against measurements. They leave out anharmonicity, expansion, the glass transition and the configurational entropy.", "heat_capacity_j_per_g_k": {"100 K": 0.183, "150 K": 0.272, "200 K": 0.341, "250 K": 0.394, "300 K": 0.432, "400 K": 0.482, "500 K": 0.51, "600 K": 0.527}, "vibrational_entropy_at_300_k_j_per_k_and_mole_of_atoms": 20.0, "zero_point_energy_mev_per_atom": 68.0}, "vibrations": {"method": "Our sums over the same harmonic r²SCAN+rVV10 modes and Allen–Feldman diffusivities of our DFT code, with the cells pooled. A participation ratio is 1 where all atoms share a mode's energy equally.", "known_error": "They weren't checked against measurements. In four cells of various glasses, VASP's wavenumbers agreed within about 5 cm⁻¹ (root mean square). So small a cell describes the lowest band poorly, and overstates a localised mode's participation ratio.", "columns": ["per cent of the modes", "their mean diffusivity in mm²/s", "per cent of the conductivity at 300 K", "their mean participation ratio at Γ", "per cent of the infrared intensity at Γ, by the Born charges of every cell"], "by_wavenumber_per_cm": {"0 to 50": [1.3, 1.048, 5.7, 0.16, 0.2], "50 to 100": [7.4, 0.511, 15.4, 0.29, 1.0], "100 to 150": [10.8, 0.427, 18.4, 0.33, 2.0], "150 to 200": [10.0, 0.39, 15.2, 0.38, 3.7], "200 to 250": [9.0, 0.33, 11.1, 0.4, 5.9], "250 to 300": [7.9, 0.263, 7.4, 0.39, 6.9], "300 to 350": [7.0, 0.223, 5.3, 0.35, 8.8], "350 to 400": [5.4, 0.191, 3.3, 0.28, 7.5], "400 to 450": [5.4, 0.201, 3.2, 0.24, 11.2], "450 to 500": [5.6, 0.225, 3.4, 0.24, 12.0], "500 to 550": [6.0, 0.233, 3.5, 0.25, 13.0], "550 to 600": [5.6, 0.227, 2.9, 0.23, 9.3], "600 to 650": [5.3, 0.209, 2.3, 0.2, 6.7], "650 to 700": [4.6, 0.186, 1.6, 0.18, 4.7], "700 to 750": [4.4, 0.141, 1.0, 0.13, 3.6], "750 to 800": [3.0, 0.069, 0.3, 0.07, 2.1], "800 to 850": [1.0, 0.034, 0.0, 0.03, 1.1], "850 to 900": [0.3, 0.018, 0.0, 0.02, 0.3]}}, "dielectric_response": {"method": "Perturbation theory in r²SCAN+rVV10 by our DFT code, on a shifted 2×2×2 mesh, with the ions' part from the harmonic modes at Γ. One soft mode can dominate that part in a cell, so these are medians over every cell.", "known_error": "These weren't themselves checked against measurements. In 356 oxide cells both constants were a median 2% above those of a method in VASP, whose static constant erred by about 25% against measured oxides. That one was 1.6 to 1.8 times too high for five of nine films with much La or Zr, and only 0.4 to 0.6 of the four highest measured constants, those of Nb₂O₅, SrTa₂O₆, LaLuO₃ and a bismuth borate.", "electronic_dielectric_constant": 4.02, "static_dielectric_constant": 14.2, "mean_born_charges_e": {"Ga": 3.01, "O": -2.04, "Sn": 4.01, "Zn": 2.22}}, "run_times": ["r²SCAN+rVV10 relaxation, perturbation theory with a field and Allen–Feldman sums in our DFT code, 6 runs (98 to 103 atoms): 517 to 786 s each on 16 vCPUs (AMD EPYC)."]}